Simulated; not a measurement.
{"material": "amorphous Ti₅₀Al₃₀Hf₂₀ oxide", "nominal_atomic_percent": {"Al": 10.53, "Hf": 7.02, "O": 64.91, "Ti": 17.54}, "how_its_cells_were_made": "The learned potential PET-MAD-S 1.6 cooled 6 melts of about 98 atoms (starting temperature 3400 to 3800 K) at 74 to 84 K/ps, with its pressure corrected to DFT's, to 45% of their starting temperature, and then to 300 K in a few ps. VASP, in r²SCAN+rVV10 without spin, then relaxed each glass's atoms and volume at 0 K. Springs kept the hot anions from pairing. So fast a quench leaves more disorder than a real glass has, and the composition may really crystallise or unmix.", "cells": 6, "density": {"method": "The volume that VASP's r²SCAN+rVV10 gave after the learned potential's quench.", "known_error": "It was 4% from the measured density (root mean square) in 45 oxide glasses and dense films.", "g_per_cm3": 5.06}, "thermal_conductivity": {"method": "Calculated by the harmonic theory of Allen and Feldman, in r²SCAN+rVV10 without spin, by our plane-wave PAW DFT code. That relaxed each cell's atoms again at its volume, to 0.003 eV/Å, and found its force constants by perturbation theory, at 500 eV and Γ. They were interpolated to 4×4×4 wavevectors, with the long-ranged forces of the Born charges. A mode's diffusivity sums its couplings to the others by the heat flux, and we gave that sum's delta function a Gaussian's standard deviation of 1.3 to 1.4 meV, which is four spacings of the lower half of the modes. The modes have Bose–Einstein statistics, and the structure is frozen at every temperature. Anharmonicity, the long free paths of sound waves, any electrons' heat and a film's interfaces are left out.", "known_error": "It usually reads low, and it failed its check on films. For about 55 bulk oxide glasses at room temperature, it gave a median 0.8 of the measured value, and 0.65 to 1.1 for eight in ten. About a quarter of those were measured as diffusivities, which we multiplied by our own heat capacities. For 19 oxide and nitride films the median was 0.8 too, but that range was 0.5 to 1.6, and it predicted the changes between one laboratory's films no better than assuming none. In–Zn and In–Ga–Zn oxides read 0.45 to 0.75, and no oxide of Hf or Zr could be checked. Other temperatures are nearly unchecked, and the cold values can be much lower still, as Si₃N₄'s was at 100 K.", "numerical_tests": "In tests on three to fourteen oxide cells each, other k-points, a higher cutoff or HSE06 moved the value at 300 K by under 2%. Twice the atoms moved Al₂O₃'s by 2%, and SiO₂'s by −1 ± 8%. VASP's force constants, with our own sum, agreed within 3% in two cells.", "at_300_k_w_per_m_k": 1.1, "its_standard_error_over_the_cells": 0.02, "by_cell_at_300_k_w_per_m_k": {"1": 1.06, "2": 1.03, "3": 1.15, "4": 1.1, "5": 1.12, "6": 1.14}, "thermal_diffusivity_at_300_k_mm2_per_s": 0.42, "by_temperature_w_per_m_k": {"100 K": 0.45, "150 K": 0.686, "200 K": 0.868, "250 K": 1.0, "300 K": 1.1, "400 K": 1.23, "500 K": 1.3, "600 K": 1.34}}, "minimum_thermal_conductivity": {"method": "Cahill and Pohl's formula, for comparison, with the speeds of sound from Voigt's averages of VASP's r²SCAN+rVV10 elastic constants. For those a learned potential proposed how the ions follow a strain.", "known_error": "For about 75 oxides and nitrides, the value at 300 K was a median 1.0 times the measured one, and 0.7 to 1.6 for eight in ten. Such cells' Young's moduli average about a fifth under the measured ones, so the speeds are probably a tenth low.", "longitudinal_and_transverse_speeds_km_per_s": [6.18, 3.31], "at_300_k_w_per_m_k": 1.2, "at_high_temperature_w_per_m_k": 1.4}, "thermodynamics": {"method": "Our harmonic sums over the same r²SCAN+rVV10 modes of our DFT code, at constant volume.", "known_error": "They weren't checked against measurements. They leave out anharmonicity, expansion, the glass transition and the configurational entropy.", "heat_capacity_j_per_g_k": {"100 K": 0.179, "150 K": 0.293, "200 K": 0.389, "250 K": 0.462, "300 K": 0.518, "400 K": 0.592, "500 K": 0.634, "600 K": 0.661}, "vibrational_entropy_at_300_k_j_per_k_and_mole_of_atoms": 16.4, "zero_point_energy_mev_per_atom": 78.0}, "vibrations": {"method": "Our sums over the same harmonic r²SCAN+rVV10 modes and Allen–Feldman diffusivities of our DFT code, with the cells pooled. A participation ratio is 1 where all atoms share a mode's energy equally.", "known_error": "They weren't checked against measurements. In four cells of various glasses, VASP's wavenumbers agreed within about 5 cm⁻¹ (root mean square). So small a cell describes the lowest band poorly, and overstates a localised mode's participation ratio.", "columns": ["per cent of the modes", "their mean diffusivity in mm²/s", "per cent of the conductivity at 300 K", "their mean participation ratio at Γ", "per cent of the infrared intensity at Γ, by the Born charges of every cell"], "by_wavenumber_per_cm": {"0 to 100": [5.1, 0.708, 12.1, 0.18, 0.7], "100 to 200": [14.2, 0.46, 20.9, 0.34, 4.6], "200 to 300": [16.0, 0.452, 21.5, 0.46, 11.9], "300 to 400": [15.6, 0.417, 17.4, 0.46, 17.9], "400 to 500": [14.1, 0.354, 11.6, 0.42, 18.7], "500 to 600": [12.3, 0.328, 7.9, 0.39, 20.8], "600 to 700": [9.0, 0.297, 4.3, 0.33, 12.6], "700 to 800": [6.9, 0.312, 2.7, 0.27, 6.8], "800 to 900": [5.3, 0.256, 1.4, 0.19, 4.1], "900 to 1000": [1.4, 0.191, 0.2, 0.07, 1.5], "1000 to 1100": [0.1, 0.084, 0.0, 0.02, 0.3]}}, "dielectric_response": {"method": "Perturbation theory in r²SCAN+rVV10 by our DFT code, on a shifted 2×2×2 mesh, with the ions' part from the harmonic modes at Γ. One soft mode can dominate that part in a cell, so these are medians over every cell.", "known_error": "These weren't themselves checked against measurements. In 356 oxide cells both constants were a median 2% above those of a method in VASP, whose static constant erred by about 25% against measured oxides. That one was 1.6 to 1.8 times too high for five of nine films with much La or Zr, and only 0.4 to 0.6 of the four highest measured constants, those of Nb₂O₅, SrTa₂O₆, LaLuO₃ and a bismuth borate.", "electronic_dielectric_constant": 4.53, "static_dielectric_constant": 21.9, "mean_born_charges_e": {"Al": 3.19, "Hf": 5.16, "O": -2.38, "Ti": 4.87}}, "run_times": ["r²SCAN+rVV10 relaxation, perturbation theory with a field and Allen–Feldman sums in our DFT code, 6 runs (97 to 102 atoms): 473 to 630 s each on 16 vCPUs (AMD EPYC)."]}